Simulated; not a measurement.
{"formula": "PdSnSe", "space_group": "Pca2_1", "property": "electric field gradients and quadrupole couplings", "method": {"name": "r²SCAN", "program": "dft", "known_error": "In our tests on 74 crystals, 83 quadrupole couplings of various elements lay typically 10% from the measured ones, and within 25% four times in five, though small ones can be far off."}, "notes": ["The gradients are for atoms at rest. Vzz is the tensor's principal value of largest size.", "Spin–orbit coupling is left out, which can move the gradients at and beside Sn. In our tests it moved some heavy elements' by next to nothing, and Bi's in Bi₂Se₃ by over half."], "caution": "Some of these results are doubtful; see the notes after them.", "structure": {"cell": {"a": 6.337, "b": 6.347, "c": 6.303}, "sites": [["Pd", "4a", 0.0003, 0.2438, 0], ["Sn", "4a", 0.118, 0.6292, 0.1172], ["Se", "4a", 0.1255, 0.1298, 0.3757]], "relaxed_in": "r²SCAN", "starting_structure": "a calculated one from the Alexandria database"}, "values": {"sites": {"Pd": {"Vzz_1e21_V_per_m2": null}, "Sn": {"Vzz_1e21_V_per_m2": 13.2, "asymmetry": 0.27}, "Se": {"Vzz_1e21_V_per_m2": -1.0, "asymmetry": 0.89, "Vzz_axis": "at 28° to its shortest bond (to Pd)"}}}, "ground_state": {"method": "r²SCAN", "program": "dft", "energy_above_hull_meV_per_atom": 0, "magnetic_order": "none"}, "notes_on_the_results": {"notes": ["In 10²¹ V/m², Vzz comes out as +1.08 (asymmetry 0.51) at Pd. That isn't given as a value, since it's what is left of large parts that cancel, on which our codes have disagreed.", "At Se, a coarser mesh of k-points changes the gradient by 5%.", "By Löwdin's projections, Se's p orbital along the axis of Vzz holds 1.53 electrons, and the two across it 1.48 each on average. These counts move charge from anions to cations, so they compare only between sites with like neighbours, and to about 0.03 electron. In our tests an imbalance of under 0.2 electron followed the gradient poorly.", "At Sn, a coarser mesh of k-points may change the gradient by up to a quarter, or by 0.04 × 10²¹ V/m² where it is small.", "Where the asymmetry is near 1, Vzz's sign and axis say little.", "The remaining notes are on the crystal's structure and ground state.", "The ground state's bands, in r²SCAN, touch or overlap only slightly, and that functional can close a real gap."]}, "run_times": {"this_property": ["r²SCAN single point with electric field gradients, 2 runs (12 atoms): 18 s (360 k-points) and 28 s (686 k-points) on 16 vCPUs (AMD EPYC).", "r²SCAN single point (12 atoms, 360 k-points): 30 s on 16 vCPUs (AMD EPYC).", "Together these used 20 vCPU-minutes."]}}